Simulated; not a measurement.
{"formula": "Ba3WO6", "space_group": "C2/m", "property": "Seebeck coefficient against doping and temperature", "of": {"carriers": "holes"}, "method": {"name": "Boltzmann equation at a constant relaxation time, on r²SCAN's bands with spin–orbit coupling", "program": "The DFT code and BoltzTraP2 26.3.1", "known_error": "In our only tests with gaps over 1 eV in r²SCAN, on three oxides and TiCoSb, whose gaps reach 2.2 eV, it fell short of all 14 measured coefficients, typically by a third."}, "notes": ["BoltzTraP2 interpolated the bands from 190 k-points that symmetry leaves distinct, and misses further points near the edges by about 1 meV.", "Each mass is that of one parabolic band with as many holes and the same conductivity or Seebeck coefficient.", "The values without an axis are for grains of all orientations side by side. In so low a symmetry the axes are the conductivity's principal ones, which are found anew at each doping and temperature.", "While one sign of carrier conducts, the coefficient depends on how the relaxation time changes with energy, and not on its length. The second set of values has scattering in proportion to the density of states, which in doped crystals missed measurements by more, nearly always falling short, and sometimes had the wrong sign.", "Doping only moves the Fermi level in the static crystal's bands, which is crude at 10²¹ per cm³. Phonon drag and polarons are left out, and whether the crystal can be so doped or so heated isn't calculated.", "The remaining notes are on the crystal's structure and ground state.", "In a wide-gap oxide of Ti, V, Nb, Ta, Mo or W, the gap in r²SCAN is typically 0 to 15% below the measured edge of absorption, by our tests."], "structure": {"cell": {"a": 10.536, "b": 6.11, "c": 6.317, "beta": 123.55}, "sites": [["Ba", "2a", 0, 0, 0], ["Ba", "4i", 0.2435, 0, 0.7283], ["W", "2d", 0, 0.5, 0.5], ["O", "4i", 0.2951, 0, 0.1988], ["O", "8j", 0.0583, 0.2774, 0.3519]], "relaxed_in": "r²SCAN", "starting_structure": "a calculated one from the Alexandria database"}, "values": {"net_doping_per_cm3": [1e+18, 1e+19, 1e+20, 1e+21], "seebeck_coefficient_microvolt_per_K": {"300 K": [584, 387, 199, 78], "600 K": [700, 503, 309, 149], "900 K": [777, 579, 383, 202]}, "seebeck_coefficient_with_scattering_by_density_of_states_microvolt_per_K": {"300 K": [526, 330, 145, -3], "600 K": [618, 420, 225, 49], "900 K": [684, 486, 288, 102]}, "seebeck_coefficient_by_axis_microvolt_per_K": {"best conducting": {"300 K": [582, 385, 197, 91], "600 K": [712, 514, 321, 161], "900 K": [785, 587, 390, 206]}, "second": {"300 K": [586, 389, 201, 56], "600 K": [684, 486, 291, 125], "900 K": [758, 560, 364, 186]}, "third": {"300 K": [584, 386, 198, 84], "600 K": [707, 509, 316, 159], "900 K": [789, 591, 395, 216]}}, "conductivity_over_relaxation_time_1e18_per_ohm_m_s": {"300 K": [0.014, 0.14, 1.3, 10], "600 K": [0.01, 0.1, 0.99, 7.8], "900 K": [0.007, 0.07, 0.69, 5.9]}, "conductivity_over_relaxation_time_by_axis_1e18_per_ohm_m_s": {"best conducting": {"300 K": [0.017, 0.17, 1.7, 13], "600 K": [0.013, 0.13, 1.3, 11], "900 K": [0.0093, 0.093, 0.92, 8.1]}, "second": {"300 K": [0.015, 0.15, 1.5, 10], "600 K": [0.011, 0.11, 1.0, 7.4], "900 K": [0.0068, 0.068, 0.66, 5.4]}, "third": {"300 K": [0.0089, 0.088, 0.86, 6.6], "600 K": [0.0067, 0.067, 0.65, 5.3], "900 K": [0.0048, 0.048, 0.48, 4.2]}}, "fermi_level_below_the_valence_band_top_eV": {"300 K": [-0.11, -0.05, 0.02, 0.14], "600 K": [-0.29, -0.17, -0.05, 0.1], "900 K": [-0.51, -0.33, -0.15, 0.04]}, "conductivity_mass_in_electron_masses": {"300 K": [2.1, 2.1, 2.1, 2.8], "600 K": [2.8, 2.8, 2.9, 3.6], "900 K": [4.0, 4.0, 4.1, 4.8]}, "seebeck_mass_in_electron_masses": {"300 K": [2.0, 2.0, 2.0, 2.7], "600 K": [2.5, 2.5, 2.5, 3.0], "900 K": [3.0, 3.0, 3.0, 3.3]}, "highest_power_factor_over_relaxation_time_1e10_W_per_m_K2_s": {"300 K": 6.1, "600 K": 17, "900 K": 24}, "doping_at_that_power_factor_per_cm3": {"300 K": 1e+21, "600 K": 1e+21, "900 K": 1e+21}, "seebeck_coefficient_at_that_power_factor_microvolt_per_K": {"300 K": 78, "600 K": 149, "900 K": 202}, "with_a_coefficient_of_at_least_100_microvolt_per_K": {"highest_power_factor_over_relaxation_time_1e10_W_per_m_K2_s": {"300 K": 5.8}, "doping_at_that_power_factor_per_cm3": {"300 K": 3e+20}, "seebeck_coefficient_at_that_power_factor_microvolt_per_K": {"300 K": 128}}, "gap_of_these_bands_eV": 3.03}, "ground_state": {"method": "r²SCAN", "program": "dft", "energy_above_hull_meV_per_atom": 30, "magnetic_order": "none"}, "notes_on_the_results": {"notes": ["The bands have a gap of 3.03 eV, against a gap of 3.05 eV without spin–orbit coupling.", "Within 0.3 eV of their top, the valence bands have maxima at the zone-boundary point k = (0, 0, 0.5) (one valley) and at a point near k = (0, 0.31, 0.5) (2 valleys, 0.27 eV lower). Here k is in the reciprocal axes of the conventional cell. Valleys with a barrier of under 15 meV between them count as one.", "The highest power factor is sought among the dopings of 10¹⁷ to 10²¹ per cm³ that give the coefficient the carriers' own sign, and leave the Fermi level within 0.5 eV of the gap. At 300, 600 and 900 K it is still rising at one of those limits. At 300 K its coefficient is under 100 μV/K in size, so the carriers' own conduction of heat would leave a poor thermoelectric.", "The remaining notes are on the crystal's structure and ground state.", "The crystal lies 30 meV per atom above another structure of this formula, one built by analogy with a form of Sr₃WO₆, in space group P1."]}, "run_times": {"this_property": ["r²SCAN+SOC single point with band energies, 3 runs (10 atoms, 48 k-points): from 7 s (bands at 22 k-points) to 19 s (bands at 140 k-points) on 16 vCPUs (AMD EPYC), summing to 37 s.", "BoltzTraP2, band interpolation and Boltzmann transport (10 atoms, 12 bands, 190 irreducible k-points): 7 s on 4 vCPUs (Intel Xeon).", "BoltzTraP2, band interpolation and search for valleys (10 atoms, 12 bands, 190 irreducible k-points): 3 s on 4 vCPUs (Intel Xeon).", "Together these used 11 vCPU-minutes."]}}